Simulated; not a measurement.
{"formula": "Ag(C8H6ON4S)(PF6)", "space_group": "Cm", "property": "orbital make-up of the electronic states", "method": {"name": "r²SCAN+rVV10, with Löwdin's projections of the states", "program": "our DFT code", "known_error": "In our tests on 61 crystals, our DFT code and VASP agreed within 0.05 eV on a centre and 1 point on a share nine times in ten, but another choice of orbitals often changes a share by 10 to 60% of itself, and typically moves a centre by 0.1 eV, or by 0.3 for an early metal's d and 0.7 for a metal's p."}, "notes": ["Our DFT code projects the states on free atoms' orbitals, made orthogonal by Löwdin's method, and our own script averages over energy, so counts and shares are approximate.", "A shell's centre is the mean energy of the middle 80% of its filled states, over all its element's atoms, and its marks are the means around their 10% and 90% points. Its count includes its share of the bonds, so a formally empty shell has one too.", "What a shell has below the lowest energy that is counted, as in the 2s bands of N, O and F, is left out, so its count can be short.", "Energies are from the valence-band top, and states are counted down to −12 eV. A shell may have gaps between its marks, so its centre is a mean and needn't be a level. Weight in a distant band can pull a mark far out, and the centre too.", "The shares of the highest filled and the lowest empty state are means over any states that are degenerate with them. Those within 0.3 eV can differ, since a flatter band nearby can outweigh that state.", "The rest of the states lies in shells that aren't named, such as most elements' outer s, or in no orbital, as between the atoms. Most metals' empty p shells aren't projected on, so their neighbours' counts and shares take in part of that weight.", "The remaining notes are on the crystal's structure and ground state.", "r²SCAN+rVV10 puts Cu's and Ag's filled d levels too high, so such a compound's gap is typically 0.6 to 1.1 eV too narrow, and can close."], "values": {"filled_shells": {"Ag 4d": {"electrons_per_atom": 9.9, "centre_eV": -2.11, "lower_mark_eV": -3.9, "upper_mark_eV": -0.8}, "C 2p": {"electrons_per_atom": 2.4, "centre_eV": -6.13, "lower_mark_eV": -9.5, "upper_mark_eV": -2.4}, "P 3p": {"electrons_per_atom": 0.8, "centre_eV": -8.88, "lower_mark_eV": -9.0, "upper_mark_eV": -8.3}, "O 2p": {"electrons_per_atom": 4.8, "centre_eV": -4.19, "lower_mark_eV": -7.7, "upper_mark_eV": -1.6}, "N 2p": {"electrons_per_atom": 3.3, "centre_eV": -5.21, "lower_mark_eV": -9.3, "upper_mark_eV": -2.0}, "H 1s": {"electrons_per_atom": 0.6, "centre_eV": -6.99, "lower_mark_eV": -9.2, "upper_mark_eV": -4.2}, "S 3p": {"electrons_per_atom": 2.7, "centre_eV": -6.04, "lower_mark_eV": -8.9, "upper_mark_eV": -2.1}, "F 2p": {"electrons_per_atom": 5.6, "centre_eV": -5.76, "lower_mark_eV": -9.1, "upper_mark_eV": -3.8}}, "shares_within_0.3_eV_of_the_valence_band_top_percent": {"Ag 4d": 47, "N 2p": 28, "C 2p": 8, "H 1s": 3, "O 2p": 2, "S 3p": 2, "the rest": 11}, "shares_within_0.3_eV_of_the_conduction_band_bottom_percent": {"N 2p": 49, "C 2p": 39, "S 3p": 2, "Ag 4d": 1, "O 2p": 1, "the rest": 7}, "shares_of_the_highest_filled_state_percent": {"Ag 4d": 42, "N 2p": 29, "C 2p": 9, "H 1s": 3, "O 2p": 3, "S 3p": 2, "the rest": 11}, "shares_of_the_lowest_empty_state_percent": {"N 2p": 53, "C 2p": 38, "S 3p": 1, "O 2p": 1, "Ag 4d": 1, "the rest": 7}}, "structure": {"cell": {"a": 10.909, "b": 10.077, "c": 5.78, "beta": 112.08}, "sites": [["Ag", "2a", 0.0039, 0, 0.0064], ["C", "4b", 0.1437, 0.289, 0.1065], ["C", "4b", 0.1743, 0.177, 0.7881], ["C", "4b", 0.251, 0.368, 0.1247], ["C", "4b", 0.2838, 0.2548, 0.8152], ["P", "2a", 0.4256, 0, 0.4428], ["O", "2a", 0.9599, 0, 0.418], ["N", "4b", 0.1065, 0.1915, 0.9366], ["N", "4b", 0.3223, 0.3498, 0.9866], ["H", "4b", 0.0879, 0.3028, 0.2255], ["H", "4b", 0.1406, 0.1018, 0.645], ["H", "4b", 0.3422, 0.2385, 0.7019], ["S", "2a", 0.814, 0, 0.3579], ["F", "2a", 0.2691, 0, 0.3987], ["F", "2a", 0.3885, 0, 0.1462], ["F", "2a", 0.4623, 0, 0.7394], ["F", "2a", 0.5818, 0, 0.4892], ["F", "4b", 0.4262, 0.161, 0.4415]], "relaxed_in": "r²SCAN+rVV10", "starting_structure": "a measured one from the Crystallography Open Database"}, "ground_state": {"method": "r²SCAN+rVV10", "program": "our DFT code", "energy_above_hull_meV_per_atom": 268, "magnetic_order": "none"}, "notes_on_the_results": {"notes": ["The remaining notes are on the crystal's structure and ground state.", "Its volume ends 7% smaller than in the measured structure from which it began. The calculation leaves out thermal and zero-point expansion."]}, "run_times": {"this_property": ["Our DFT code, r²SCAN+rVV10 single point with density of states (28 atoms, 80 k-points, 704-point k-mesh for the density of states): 62 s on 16 vCPUs (AMD EPYC)."]}}